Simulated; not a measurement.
{"material": "amorphous SiO₂/largely crystalline HfO₂ with an oxide layer of Tm", "family": "dipole layers between amorphous silica and largely crystalline hafnia", "design": {"dopant": "Tm", "codopant": null, "share": 50}, "added_cations_1e14_per_cm2": {"Tm": 7.26}, "method": "Learned potentials made this structure. NEP89 quenched the two films, and PET-MAD relaxed them, and then, with every mass set to 25 u, melted the middle of the stack at 5000 K, held it at 3200 K for 4.5 ps, cooled it to 1400 K in 9 ps and then to 100 K, and relaxed it. r²SCAN in our DFT code at 500 eV (PAW, Γ point, dipole correction) then relaxed it for up to 12 steps, towards 0.12 eV/Å. Atoms tagged 0 stayed where the potentials put them, and those tagged 2 moved as one body. The undoped stacks' and crystalline oxides' values were calculated beforehand in our DFT code, with the same PAW files. A threshold shift is the vacuum step of a blank, which is the same stack with a layer of HfO₂, less this stack's. The learned potential is poor for open 4f shells, so it melted Lu in place of Tm, and only the DFT relaxation tells the two apart. There Tm is trivalent, with its 4f electrons held in the core, so their levels are left out of the gap.", "check_against_measurements": "This method missed its check: for six elements, differences between mean shifts were 0.32 V off, where 0.25 was allowed and predicting no change gives 0.44. That supports a large change's direction, and not its size. The other quantities are unchecked. No measured shift was compared for Tm.", "limits": "There is no silicon channel, gate metal or fixed charge, and the layer was put at the interface by hand. The potentials have no explicit long-range electrostatics. PET-MAD's energies favour large dipoles more than r²SCAN's do, so it probably exaggerates differences between layers. The slab's free faces can set its gap. The melt's height is fixed by an assumed volume for each oxide, which the added thickness mostly repeats.", "note": "This is one small glass. Its step scatters from glass to glass by 0.6 to 1.2 V, depending on the layer, so only the mean of many is a prediction. A state's shares are as our DFT code divides it among the atoms, and another division would give other shares.", "caution": "Some of these results are doubtful; see the notes after them.", "zero_of_the_shifts": "The blank only adds HfO₂ to HfO₂, which should shift nothing, yet its vacuum step lies 0.26 ± 0.05 V from that of the stack with no layer, for an unknown cause. So the zero of these shifts is unsure by about that much, and those from the blank were mostly more negative than the measured ones.", "threshold_shift_of_all_cells_V": {"mean": -0.266, "standard_error": 0.083, "cells": 126, "mean_from_the_stack_with_no_layer": -0.01}, "r2SCAN": {"vacuum_step_hafnia_less_silica_eV": -1.387, "slab_gap_eV": 3.902, "highest_filled_state_shares": {"O": 0.93, "Si": 0.0, "Hf": 0.03, "Tm": 0.04}, "lowest_empty_state_shares": {"O": 0.4, "Si": 0.0, "Hf": 0.6, "Tm": 0.0}, "threshold_shift_V": -0.287, "largest_force_left_eV_per_angstrom": 0.058, "dopants": {"Tm": {"effective_coordination_number": 5.66, "oxygen_bond_angstrom": 2.252, "share_of_its_oxygens_on_Si": 0.5, "share_of_its_oxygens_on_Hf": 0.46}}, "Si_O_Si_bridges": 40, "oxygens_on_one_Si": 15, "O_O_bonds": 0}, "structure_from_the_learned_potentials": {"cell_angstrom": [10.5, 10.5, 29.0], "elements": "O O O Si O O O Si Si Si O O O O Si O O O O O O O O O O Si Si O O O Si Si O Si O O Si O O O Si Si Si O Si O O Si O O O O O O O O Si O Si O O Si Si O Si O Si Si O Si O O O Hf O O Hf O O Hf O O O Hf O O Hf Hf Hf O O Hf Hf O O O Hf Hf O O O O O O O Hf O Hf Hf Hf O O O O O O O Hf O O Hf O O Hf O Hf O O O Hf Hf O Hf O O O O O O O O Hf Hf O O O Tm O O Tm O O O O O Tm Tm O Tm O Tm O Tm Tm", "tags": "10011101101011011000001010011010111000100000101001110010001011000011011122122111111212222111221121222212211112121222111122112111111121211222212111111111111111111111", "positions_angstrom": [[7.706, 0.282, 12.328], [8.244, 7.063, 5.059], [1.873, 1.411, 6.878], [5.966, 7.765, 16.443], [9.784, 6.391, 10.916], [2.266, 6.269, 10.089], [1.326, 9.439, 7.147], [8.808, 5.167, 10.684], [9.821, 2.433, 9.574], [7.905, 9.722, 8.354], [2.616, 2.602, 12.704], [9.821, 8.393, 6.337], [6.19, 8.75, 11.877], [0.865, 4.458, 11.726], [4.308, 3.884, 6.267], [1.797, 0.346, 11.873], [5.562, 3.28, 10.204], [9.495, 9.501, 8.684], [7.973, 9.884, 5.143], [5.726, 4.216, 5.544], [7.394, 2.097, 5.411], [3.8, 10.243, 7.372], [0.138, 1.971, 13.141], [7.485, 3.846, 7.46], [7.67, 5.681, 9.58], [7.238, 3.66, 5.847], [0.405, 1.994, 6.627], [0.64, 2.171, 10.476], [8.854, 8.591, 11.692], [1.698, 5.361, 7.614], [4.971, 9.729, 12.362], [2.68, 9.256, 7.995], [2.972, 3.861, 10.129], [2.192, 9.432, 11.194], [8.481, 1.888, 10.163], [7.784, 0.582, 7.473], [1.443, 4.853, 6.083], [3.001, 4.612, 5.573], [3.172, 5.214, 12.422], [8.394, 4.509, 5.069], [8.338, 4.94, 8.318], [3.43, 1.327, 7.268], [1.965, 6.646, 8.553], [0.536, 7.417, 8.61], [7.565, 9.485, 11.374], [4.382, 4.26, 7.871], [9.488, 4.184, 9.398], [0.031, 8.687, 7.74], [7.431, 8.528, 7.316], [2.404, 9.581, 9.583], [3.574, 8.994, 11.94], [4.973, 0.786, 11.841], [0.649, 3.451, 5.99], [0.347, 5.81, 5.28], [7.22, 9.765, 9.797], [4.195, 2.248, 6.18], [9.213, 5.822, 5.595], [9.158, 5.789, 7.222], [2.254, 4.962, 11.065], [9.852, 1.128, 5.747], [10.191, 6.977, 13.392], [1.241, 1.866, 11.971], [8.248, 0.815, 5.919], [3.086, 7.684, 7.934], [8.273, 8.459, 5.9], [10.147, 2.132, 8.023], [10.133, 7.621, 11.928], [4.268, 3.361, 9.282], [3.798, 1.894, 8.74], [2.837, 4.08, 13.539], [0.992, 8.391, 11.516], [4.158, 3.758, 14.411], [9.131, 1.085, 21.666], [5.207, 9.922, 22.366], [0.031, 2.663, 19.997], [3.933, 2.779, 23.564], [5.406, 6.242, 22.054], [0.273, 10.207, 19.687], [9.394, 8.009, 21.14], [2.96, 4.741, 19.687], [7.886, 9.548, 19.076], [9.485, 9.7, 15.022], [5.637, 6.178, 16.028], [2.827, 7.804, 23.31], [5.286, 2.307, 19.884], [1.039, 4.455, 21.871], [5.3, 2.709, 22.024], [7.76, 1.042, 23.202], [0.369, 6.451, 21.854], [7.739, 0.772, 16.266], [1.662, 5.021, 18.17], [6.558, 0.632, 19.373], [2.586, 4.458, 23.173], [3.388, 9.759, 23.759], [8.957, 3.981, 21.466], [7.068, 7.043, 21.008], [10.468, 2.653, 22.13], [2.921, 9.768, 16.731], [6.006, 8.19, 22.855], [6.855, 6.03, 23.551], [3.793, 4.362, 21.528], [6.321, 4.428, 21.647], [9.474, 7.724, 17.752], [8.721, 9.563, 23.164], [1.132, 8.4, 22.401], [3.918, 8.023, 19.63], [6.725, 3.796, 16.653], [8.397, 2.54, 16.798], [8.184, 7.413, 19.359], [7.982, 7.664, 22.725], [2.571, 2.732, 19.629], [9.129, 2.712, 23.683], [1.893, 2.502, 17.056], [1.456, 2.788, 23.736], [1.557, 6.213, 23.615], [1.111, 0.796, 22.195], [5.218, 9.526, 20.13], [0.865, 4.116, 16.461], [5.453, 0.814, 17.787], [2.53, 8.065, 18.183], [10.218, 9.892, 21.602], [3.86, 7.832, 21.652], [9.952, 6.02, 19.746], [4.043, 2.133, 18.333], [6.144, 0.099, 23.941], [5.913, 5.281, 17.876], [2.882, 0.391, 18.379], [7.553, 5.356, 18.974], [6.426, 2.478, 13.717], [0.82, 6.846, 18.262], [9.009, 3.982, 19.477], [7.903, 2.308, 18.84], [7.893, 4.356, 23.049], [0.98, 9.675, 16.657], [6.424, 0.981, 21.637], [2.005, 6.567, 20.252], [10.081, 1.289, 17.381], [6.654, 2.794, 23.532], [9.285, 6.088, 23.061], [3.81, 0.983, 21.688], [4.012, 6.07, 23.573], [1.037, 1.387, 18.808], [2.686, 1.178, 23.334], [4.244, 4.172, 18.107], [0.491, 6.217, 16.332], [4.63, 8.643, 16.52], [9.977, 4.191, 13.44], [6.423, 7.412, 18.014], [8.363, 5.273, 14.646], [6.366, 4.434, 14.649], [2.807, 0.563, 15.185], [7.247, 8.293, 15.6], [8.337, 4.241, 11.887], [9.682, 4.035, 17.615], [5.241, 10.007, 13.965], [9.258, 9.841, 17.281], [7.434, 10.246, 14.466], [9.905, 2.932, 15.373], [4.372, 1.564, 13.832], [1.536, 4.333, 14.485], [6.83, 2.192, 11.494], [4.668, 6.175, 19.637], [0.547, 0.889, 15.189], [9.305, 7.136, 15.274]]}, "structure_after_r2SCAN": {"cell_angstrom": [10.5, 10.5, 29.0], "elements": "O O O Si O O O Si Si Si O O O O Si O O O O O O O O O O Si Si O O O Si Si O Si O O Si O O O Si Si Si O Si O O Si O O O O O O O O Si O Si O O Si Si O Si O Si Si O Si O O O Hf O O Hf O O Hf O O O Hf O O Hf Hf Hf O O Hf Hf O O O Hf Hf O O O O O O O Hf O Hf Hf Hf O O O O O O O Hf O O Hf O O Hf O Hf O O O Hf Hf O Hf O O O O O O O O Hf Hf O O O Tm O O Tm O O O O O Tm Tm O Tm O Tm O Tm Tm", "tags": "10011101101011011000001010011010111000100000101001110010001011000011011122122111111212222111221121222212211112121222111122112111111121211222212111111111111111111111", "positions_angstrom": [[7.628, 0.35, 12.252], [8.244, 7.063, 5.059], [1.873, 1.411, 6.878], [5.735, 7.956, 16.225], [9.705, 6.468, 10.861], [2.296, 6.323, 10.085], [1.326, 9.439, 7.147], [8.745, 5.233, 10.643], [9.809, 2.475, 9.552], [7.905, 9.722, 8.354], [2.527, 2.715, 12.681], [9.821, 8.393, 6.337], [6.094, 8.822, 11.872], [0.82, 4.57, 11.66], [4.308, 3.884, 6.267], [1.732, 0.437, 11.849], [5.541, 3.344, 10.185], [9.495, 9.501, 8.684], [7.973, 9.884, 5.143], [5.726, 4.216, 5.544], [7.394, 2.097, 5.411], [3.8, 10.243, 7.372], [0.05, 2.119, 13.07], [7.485, 3.846, 7.46], [7.621, 5.71, 9.53], [7.238, 3.66, 5.847], [0.405, 1.994, 6.627], [0.636, 2.258, 10.436], [8.75, 8.612, 11.752], [1.698, 5.361, 7.614], [4.875, 9.821, 12.322], [2.68, 9.256, 7.995], [2.95, 3.891, 10.112], [2.12, 9.519, 11.167], [8.462, 1.941, 10.131], [7.784, 0.582, 7.473], [1.443, 4.853, 6.083], [3.001, 4.612, 5.573], [3.142, 5.287, 12.39], [8.394, 4.509, 5.069], [8.338, 4.94, 8.318], [3.43, 1.327, 7.268], [1.965, 6.646, 8.553], [0.536, 7.417, 8.61], [7.485, 9.515, 11.364], [4.382, 4.26, 7.871], [9.469, 4.224, 9.396], [0.031, 8.687, 7.74], [7.431, 8.528, 7.316], [2.37, 9.632, 9.566], [3.484, 9.067, 11.929], [4.903, 0.866, 11.773], [0.649, 3.451, 5.99], [0.347, 5.81, 5.28], [7.188, 9.753, 9.778], [4.195, 2.248, 6.18], [9.213, 5.822, 5.595], [9.158, 5.789, 7.222], [2.238, 5.01, 11.032], [9.852, 1.128, 5.747], [10.184, 6.991, 13.326], [1.178, 1.961, 11.946], [8.248, 0.815, 5.919], [3.086, 7.684, 7.934], [8.273, 8.459, 5.9], [10.147, 2.132, 8.023], [10.074, 7.682, 11.885], [4.242, 3.374, 9.272], [3.798, 1.894, 8.74], [2.744, 4.19, 13.521], [0.899, 8.493, 11.464], [4.051, 3.849, 14.396], [8.837, 1.355, 21.452], [4.914, 10.192, 22.153], [-0.239, 2.916, 19.804], [3.64, 3.049, 23.35], [5.113, 6.512, 21.84], [-0.058, 10.461, 19.448], [9.106, 8.279, 20.935], [2.715, 5.01, 19.482], [7.588, 9.775, 18.903], [9.293, 9.844, 14.95], [5.394, 6.383, 15.787], [2.533, 8.075, 23.096], [5.01, 2.551, 19.65], [0.745, 4.725, 21.657], [5.007, 2.979, 21.81], [7.467, 1.312, 22.988], [0.076, 6.721, 21.64], [7.552, 0.957, 16.232], [1.342, 5.234, 18.056], [6.253, 0.878, 19.122], [2.293, 4.728, 22.959], [3.094, 10.03, 23.545], [8.668, 4.246, 21.262], [6.779, 7.304, 20.802], [10.175, 2.923, 21.917], [2.742, 10.008, 16.617], [5.712, 8.46, 22.642], [6.562, 6.3, 23.337], [3.499, 4.632, 21.314], [6.028, 4.698, 21.433], [9.243, 7.964, 17.578], [8.427, 9.833, 22.95], [0.839, 8.67, 22.187], [3.626, 8.284, 19.434], [6.511, 4.039, 16.462], [8.172, 2.781, 16.603], [7.903, 7.632, 19.16], [7.688, 7.934, 22.511], [2.318, 3.006, 19.438], [8.836, 2.982, 23.47], [1.685, 2.737, 16.896], [1.162, 3.058, 23.522], [1.264, 6.483, 23.401], [0.817, 1.066, 21.982], [4.931, 9.79, 19.914], [0.628, 4.361, 16.343], [5.135, 1.057, 17.53], [2.256, 8.296, 17.98], [9.924, 10.162, 21.388], [3.567, 8.102, 21.438], [9.669, 6.268, 19.571], [3.75, 2.404, 18.1], [5.851, 0.369, 23.728], [5.665, 5.504, 17.654], [2.635, 0.633, 18.274], [7.254, 5.566, 18.818], [6.367, 2.597, 13.671], [0.559, 7.084, 18.104], [8.716, 4.212, 19.278], [7.635, 2.547, 18.632], [7.599, 4.626, 22.835], [0.801, 9.986, 16.538], [6.13, 1.251, 21.423], [1.735, 6.848, 20.054], [9.883, 1.595, 17.206], [6.361, 3.064, 23.318], [8.992, 6.358, 22.847], [3.517, 1.253, 21.474], [3.718, 6.34, 23.359], [0.808, 1.654, 18.649], [2.392, 1.448, 23.121], [3.97, 4.451, 17.896], [0.286, 6.442, 16.173], [4.403, 8.823, 16.401], [9.882, 4.476, 13.369], [6.235, 7.594, 17.773], [8.194, 5.544, 14.5], [6.227, 4.664, 14.444], [2.665, 0.808, 15.086], [7.014, 8.484, 15.391], [8.25, 4.319, 11.84], [9.399, 4.305, 17.427], [5.103, 10.132, 13.918], [9.091, 10.118, 17.249], [7.291, 10.455, 14.405], [9.703, 3.189, 15.206], [4.273, 1.686, 13.764], [1.436, 4.506, 14.418], [6.814, 2.268, 11.469], [4.408, 6.458, 19.428], [0.406, 1.146, 15.102], [9.128, 7.435, 15.134]]}, "notes_on_the_results": {"known_limit": "Where our DFT code holds a lanthanide's 4f shell in the core, it uses pslibrary's PAW files with an added f projector. That projector was set by agreement with VASP, so a repeat in VASP isn't wholly independent. "}, "run_times": ["melt and quench of 2 cells with the learned potential PET-MAD, 64 runs (164 atoms): 2,026 to 4,630 s each on 4 vCPUs (AMD EPYC, Intel Xeon).", "r²SCAN relaxation in our DFT code, 127 runs (164 atoms): 117 to 1,345 s each on 16 vCPUs (AMD EPYC, Intel Xeon).", "HSE06 single point in our DFT code, 4 runs (164 atoms): 503 to 930 s each on 16 vCPUs (AMD EPYC, Intel Xeon)."]}